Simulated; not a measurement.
{"material": "F-43m SiGe(110) on Fm-3m PoO₂(110)", "family": "junctions of semiconductors and insulators", "design": {"substrate": "PoO2", "film": "SiGe", "fit": 1}, "method": "One abrupt interface between two stoichiometric slabs in vacuum, at 0 K, with the film strained to the substrate. Indices are on the axes of each space group's standard setting. Each crystal was relaxed beforehand in r²SCAN+rVV10 in VASP. The learned potential PET-MAD ranked its faces and endings, and with D3 chose the arrangement, and but for magnetic metals and some other magnets set the film's thinning and inner displacements and each slab's far face, which DFT holds as they are. r²SCAN+rVV10 in our DFT code (PAW, 480 eV, dipole correction) relaxed up to 6 Å on each side of the interface, and the same atoms of each slab alone, for up to three pairs of endings. The values are those of the pair with the highest work of separation less the cost of its two cuts, which is the potential's less what the bare slabs gain in DFT. Band edges are those of the unstrained bulk crystals in HSE06, plus any spin–orbit shift, lined up by the atoms' potentials in each slab's middle, and followed to the interface along any field there. The spin–orbit shifts of PoO₂ are HSE06's own, on that build. They're how far the whole zone's edges move, against the mean potential, when the coupling is turned on. The spin–orbit shifts of SiGe are from r²SCAN in VASP. A bare slab's levels follow its field only until a band edge reaches the Fermi level, but the dipole follows it all the way, as the joined cell's levels do.", "check_against_measurements": {"summary": "The valence offsets were compared with published measurements on 103 pairs, whatever face was measured, and the conduction offsets on 40, many of them derived from measured gaps. They were 0.91 and 0.93 eV off (root mean square). Half of the valence offsets were within 0.38 eV, but 19 missed by over 1 eV, and the worst by 3.9 eV. Sorted afterwards, those with a face that is said to be made neutral by a partly filled plane, or with a warning of a field, did no better than predicting no change, and those with a gap of over 6 eV were about 1.2 eV off. The work and the dipole are unchecked. About a fifth of the library was added after this comparison: most of its magnets, ordered alloys and semimetals, every crystal of over 24 atoms, and those with Pr, Nd or a noble gas.", "properties": {"valence offset": {"bar": "missed, with a mean error in a change of 0.92 eV, against a bar of 0.35 and 1.76 for predicting no change", "least_change_taken_as_resolved": "0.95 eV"}, "conduction offset": {"bar": "missed, with a mean error in a change of 0.70 eV, against a bar of 0.35 and 1.42 for predicting no change", "least_change_taken_as_resolved": "0.95 eV"}}}, "known_limit": "Our DFT code often warns that a k-mesh, which is shifted off Γ, lacks the crystal's symmetry. For 107 bulk crystals with that warning, the HSE06 gaps were within 0.1 eV of VASP's. Its effect on the slabs is untested.", "warnings": ["Nothing tests how far the two crystals would react in time, or whether this interface could be grown. Other faces, endings or oxygen contents can give very different values."], "caution": "Some of these results are doubtful; see the notes after them.", "substrate": {"formula": "PoO2", "space_group": "Fm-3m", "lattice_lengths_A": [5.439, 5.439, 5.439], "face": "(110)", "cells_in_the_ending": 1, "outer_planes_before_relaxing": "PoO₂, PoO₂ at 1.9 Å", "on_the_relaxed_bare_face": "each element's outermost atom lies at a depth of 0.0 Å for O and 0.2 Å for Po", "hse06_gap_eV": 1.88, "r2scan_rvv10_gap_without_spin_orbit_coupling_eV": 1.92, "spin_orbit_coupling_included": true, "bare_ionisation_energy_eV": 5.77, "bare_electron_affinity_eV": 3.89}, "film": {"formula": "SiGe", "space_group": "F-43m", "lattice_lengths_A": [5.53, 5.53, 5.53], "face": "(110)", "cells_in_the_ending": 1, "outer_planes_before_relaxing": "SiGe, SiGe at 2.0 Å", "on_the_relaxed_bare_face": "each element's outermost atom lies at a depth of 0.0 Å for Ge and 0.8 Å for Si", "note": "The lattice lengths are the unstrained crystal's, and the bare levels the strained film's.", "hse06_gap_eV": 1.01, "r2scan_rvv10_gap_without_spin_orbit_coupling_eV": 0.72, "spin_orbit_coupling_included": true, "bare_ionisation_energy_eV": 5.09, "bare_electron_affinity_eV": 4.08}, "fit": "1 cell of SiGe(110) on 1 of PoO₂(110), with [1-10] along [1-10], in 20.9 Å² and 56 atoms; the film is strained by −1.7% and −1.7% in the plane and +1.1% along its normal", "values": {"valence_offset_eV": null, "conduction_offset_eV": null, "work_of_separation_J_per_m2": 2.65, "shortest_distance_across_A": 1.63, "interface_dipole_eV": null, "alignment": null}, "standard_errors": {}, "definitions": {"valence_offset_eV": "The film's valence edge less the substrate's.", "conduction_offset_eV": "The film's conduction edge less the substrate's.", "work_of_separation_J_per_m2": "The energy to part the interface into two relaxed slabs, with the film still strained.", "shortest_distance_across_A": "The shortest distance between an atom of the substrate and one of the film.", "interface_dipole_eV": "How far joining raises the film's levels against the substrate's, from where a common vacuum level puts them."}, "search": ["the learned potential PET-MAD, with D3's dispersion, relaxed 32 placings, and has a work of separation of 2.62 J/m² for this one", "PoO₂ ends, before relaxing and in one cell of its face, in PoO₂, PoO₂ at 1.9 Å", "SiGe ends, before relaxing and in one cell of its face, in SiGe, SiGe at 2.0 Å", "the far face of SiGe, away from the interface, is capped with hydrogen, which the count of atoms includes"], "other_endings": [], "bonding": "shortest distance across 1.63 Å (Si–O, the film's atom first); contacts within 1.17 times their covalent radii and 0.7 Å of both atoms' shortest: Si–O 4.8 per nm² at 1.63 Å, Ge–Po 4.8 per nm² at 2.76 Å", "structure": {"cell_A": [[3.846, 0.0, 0.0], [0.0, 5.439, 0.0], [0.0, 0.0, 56.0]], "symbols": "Po O O Po O O Po O O Po O O Po O O Po O O Po O O Po O O Po O O Po O O Ge Si Ge Si Ge Si Ge Si Ge Si Ge Si Ge Si Ge Si Ge Si Ge Si Ge Si Ge Si H H", "substrate_atoms": 30, "positions_from_the_learned_potential_A": [[1.78, 2.74, 6.89], [0.09, 4.15, 6.7], [0.02, 1.48, 6.81], [0.05, 0.02, 8.38], [1.92, 1.29, 8.49], [1.93, 3.96, 8.57], [2.15, 2.72, 10.76], [3.79, 4.07, 10.74], [3.78, 1.35, 10.7], [0.0, 5.44, 12.56], [1.92, 1.36, 12.56], [1.92, 4.08, 12.56], [1.92, 2.72, 14.49], [0.0, 4.08, 14.49], [0.0, 1.36, 14.49], [0.0, 0.0, 16.41], [1.92, 1.36, 16.41], [1.92, 4.08, 16.41], [1.92, 2.72, 18.33], [0.0, 4.08, 18.33], [0.0, 1.36, 18.33], [3.84, 5.36, 20.2], [1.93, 1.47, 20.46], [1.92, 4.17, 20.24], [1.93, 2.63, 22.19], [3.84, 4.31, 22.26], [0.0, 1.58, 22.38], [3.84, 0.09, 24.05], [1.92, 1.0, 23.72], [1.92, 4.03, 24.9], [1.92, 4.5, 48.07], [0.0, 0.42, 48.08], [0.0, 1.76, 46.12], [1.92, 3.14, 46.12], [1.92, 4.48, 44.14], [3.84, 0.42, 44.14], [3.84, 1.76, 42.17], [1.92, 3.14, 42.17], [1.92, 4.47, 40.19], [3.84, 0.42, 40.19], [3.84, 1.76, 38.21], [1.92, 3.14, 38.21], [1.92, 4.47, 36.24], [3.84, 0.42, 36.24], [3.84, 1.76, 34.26], [1.92, 3.14, 34.26], [1.92, 4.47, 32.28], [3.84, 0.42, 32.28], [3.84, 1.76, 30.32], [1.92, 3.16, 30.28], [1.92, 4.48, 28.29], [3.84, 0.43, 28.33], [3.85, 1.81, 26.43], [1.92, 3.14, 26.25], [1.93, 3.57, 49.3], [0.0, 1.33, 49.27]], "relaxed_positions_A": [[1.78, 2.74, 6.89], [0.09, 4.15, 6.7], [0.02, 1.48, 6.81], [0.05, 0.02, 8.38], [1.92, 1.29, 8.49], [1.93, 3.96, 8.57], [2.15, 2.72, 10.76], [3.79, 4.07, 10.74], [3.78, 1.35, 10.7], [0.0, 5.44, 12.56], [1.92, 1.36, 12.56], [1.92, 4.08, 12.56], [1.92, 2.72, 14.49], [0.0, 4.08, 14.49], [0.0, 1.36, 14.49], [0.0, 0.0, 16.41], [1.92, 1.36, 16.41], [1.92, 4.08, 16.41], [1.92, 2.72, 18.33], [0.0, 4.08, 18.33], [0.0, 1.36, 18.33], [3.85, 5.31, 20.23], [1.92, 1.65, 20.49], [1.92, 4.4, 19.93], [1.92, 2.53, 22.31], [3.85, 3.85, 21.76], [0.0, 1.37, 22.49], [3.85, 0.02, 24.28], [1.93, 0.95, 23.92], [1.93, 3.97, 25.13], [1.93, 4.31, 48.2], [0.01, 0.23, 48.22], [0.01, 1.57, 46.25], [1.93, 2.96, 46.25], [1.93, 4.29, 44.28], [3.85, 0.23, 44.28], [3.85, 1.57, 42.3], [1.93, 2.95, 42.3], [1.93, 4.29, 40.33], [3.85, 0.23, 40.33], [3.85, 1.57, 38.35], [1.93, 2.95, 38.35], [1.93, 4.29, 36.37], [3.85, 0.23, 36.37], [3.85, 1.57, 34.39], [1.93, 2.95, 34.39], [1.93, 4.29, 32.42], [3.85, 0.23, 32.42], [3.85, 1.58, 30.45], [1.93, 2.96, 30.44], [1.93, 4.27, 28.45], [3.85, 0.22, 28.48], [3.85, 1.61, 26.54], [1.93, 2.98, 26.42], [1.93, 3.39, 49.43], [0.01, 1.14, 49.4]], "largest_force_eV_per_A": 0.052}, "notes_on_the_results": {"warnings": ["Alone, the slab of SiGe has states deep in its gap, as a face that isn't fully reconstructed does. Its bare levels, the dipole and the work may therefore be far from a real surface's, and so may the line-up where the crystals hardly bond.", "PoO₂ relaxed to a volume 10% under that of the measured structure from which it started.", "The comparison with measurements had no search of the whole zone, and took every spin–orbit shift from r²SCAN, so it doesn't test how the edges of PoO₂ are found here."], "why_null": "Values of valence_offset_eV, conduction_offset_eV, interface_dipole_eV and alignment that aren't known to be sound are left out."}, "run_times": ["structure search with the learned potential PET-MAD and D3 (56 atoms): 167 s on 16 vCPUs (AMD EPYC).", "r²SCAN+rVV10 potentials and edges of a bulk crystal in our DFT code (3 atoms): 3 s on 16 vCPUs (AMD EPYC).", "HSE06 band edges of a bulk crystal in our DFT code (3 atoms): 12 s on 16 vCPUs (AMD EPYC).", "r²SCAN+rVV10 potentials and edges of a bulk crystal in our DFT code (2 atoms): 3 s on 16 vCPUs (AMD EPYC).", "HSE06 band edges of a bulk crystal in our DFT code (2 atoms): 4 s on 16 vCPUs (AMD EPYC).", "r²SCAN+rVV10 relaxation of a slab in our DFT code, 3 runs (30 to 56 atoms): 393 to 2,079 s each on 16 vCPUs (Intel Xeon).", "r²SCAN+rVV10 single point of a slab in our DFT code, 2 runs (30 to 56 atoms): 29 to 166 s each on 16 vCPUs (Intel Xeon).", "r²SCAN+rVV10 relaxation of a slab in our DFT code (26 atoms): 43 s on 16 vCPUs (Intel Xeon).", "r²SCAN+rVV10 single point of a slab in our DFT code (26 atoms): 17 s on 16 vCPUs (Intel Xeon).", "HSE06 band edges of PoO₂, at listed points and over the zone, in our DFT code (3 atoms): 7 s on 16 vCPUs (AMD EPYC).", "HSE06 band edges of PoO₂ over the zone, without and with spin–orbit coupling, each started from r²SCAN, in our DFT code (3 atoms): 23 s on 16 vCPUs (Intel Xeon).", "HSE06 band edges of SiGe, at listed points and over the zone, in our DFT code (2 atoms): 6 s on 16 vCPUs (AMD EPYC)."]}